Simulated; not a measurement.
{"step": "Co(iPr-amd)* → Co* + iPr-amd*", "abbreviations": {"iPr-amd": "N,N'-diisopropylacetamidinate, C8H17N2"}, "face": "CoSi₂(110)", "about": "Part of a network of reactions for the thermal atomic layer deposition of CoSi2 on itself. The slab was cut from the crystal at rev-vdW-DF2's lattice (a = 5.349 Å), and is 7.6 Å thick, with its lowest 60% of atoms held and Co and Si outermost. In rev-vdW-DF2 its surface energy is 16% above that of the lowest face that was tried, (111), at chemical potentials midway between those of the film's equilibria with its two neighbouring solids. In rev-vdW-DF2's tests of this slab with Cl, CO and an adatom, a finer k-mesh than the energies' moved an energy of adsorption by up to 0.03 eV (1.8%), a wider cell (where the site was the same) by 0.02 eV (1.3%), and more held layers by 0.03 eV (1.8%), where the percentages are of those energies' mean size.", "method": "Plane-wave PAW DFT in our DFT code. rev-vdW-DF2 made the structures and vibrations, from starts that learned potentials proposed, and r²SCAN+rVV10, optB88-vdW and RPBE are single points on those structures. optB88-vdW is close kin to rev-vdW-DF2, so their agreement shows little, and RPBE has no dispersion, so it binds large fragments too weakly. A star marks what is adsorbed. Each fragment is alone in its cell on a clean face, where a film that grows is crowded and rough. Energies are electronic, with no zero-point energy unless they say so. The slab is Co40Si80, with its lowest 72 atoms held, in a cell of 1.62 nm² by 25 Å, with a dipole correction. Its k-mesh is 2×2 shifted for structures and 2×2 shifted for energies, which are extrapolated from a Gaussian smearing of 0.2 eV. Each energy had a search for lower electronic states. rev-vdW-DF2's also tested for a magnet, and the other methods have spin only where it found one. Wavenumbers are with the slab held still, so by the reduced mass the stretch of a bond to one of its atoms is too low, by up to about half where that atom is much the lighter. Reactants and products are each at their lowest found, and apart, from runs that aren't among those timed here. Atoms count as bonded within 1.22 times the sum of their covalent radii plus 0.1 Å, and hollows of different stacking aren't told apart.", "search": "The learned potential PET-MAD began 32 scans, and refined the lowest, which it also tried at 24 other places. Another learned potential climbed from 32 copies of the lowest tops. DFT tried 2 of the lowest paths, and a lower one may exist. Moves between sites and conformers are taken to be faster than the step. One calculator jumped between all these structures, which is the likely cause of any warning on its trajectory's energy.", "known_errors": ["Against 15 barriers of small molecules on Ru, Rh, Ir and NiAl, derived from measurements (three are those of functionals that match molecular beams, one of them RPBE), the mean absolute error was 0.41 eV (46% of the mean size) in rev-vdW-DF2, 0.50 (55%) in r²SCAN+rVV10, 0.35 (39%) in optB88-vdW and 0.16 (18%) in RPBE. On average rev-vdW-DF2 put the 7 from the gas 0.56 eV (77%) too low, the 5 splittings on the surface 0.29 eV (31%) too low and the 3 recombinations 0.28 eV (22%) too high. In rev-vdW-DF2, 29 differences between them of over 0.2 eV (0.87 on average) were 58% off, and 86% had the right sign. So rev-vdW-DF2 missed our pass mark (0.2 eV and 25%, with differences under 50% off and 85% right in sign). RPBE met it. Trends between faces are barely tested. No measured case had a halogen, a precursor or a large ligand, or was on Mo or a silicide.", "In all 26 whole reactions that were checked against tabulated enthalpies (of metal halides, carbonyls and RuO₄), all four methods put the way from the gaseous precursor to the film too far uphill, by a mean 1.6 to 1.9 eV a molecule (47% to 57% of the mean size). Their spread doesn't show this error, and how it's shared among the steps is unknown.", "A random 162 steps were searched again on PET-MAD alone, about three times as hard and from another seed. In rev-vdW-DF2 its top was over 0.1 eV lower (about 14% of a typical barrier) in 24, and that much higher in 11. Only 10 of the lower ones were converged saddles that lead to the products, and those were at most 0.5 eV lower.", "As a test of the program alone, VASP made r²SCAN+rVV10 single points on the same structures for 1099 steps of smaller fragments without spin. Its barriers differed from our DFT code's by a mean 0.004 eV (0.6% of their mean size), and by at most 0.03."], "outcome": "The top is a saddle that was converged on DFT's forces, with a negative curvature along its mode. DFT relaxations from its two sides gave the structures before and after it. Those could stop at 0.05 eV/Å, so either may be a shelf and no true minimum.", "top_above_the_reactants_eV": {"rev-vdW-DF2": 0.38, "r²SCAN+rVV10": 0.37, "optB88-vdW": 0.4, "RPBE": 0.56, "range": "0.19 eV, 44% of their mean size (0.03 eV without RPBE)"}, "reaction_energy_eV": {"rev-vdW-DF2": -0.39, "r²SCAN+rVV10": -0.41, "optB88-vdW": -0.41, "RPBE": -0.44, "range": "0.05 eV, 12% of their mean size (0.02 eV without RPBE)", "signs": "agree"}, "rates": {"about": "By transition-state theory, at kT/h over the highest in free energy of the top and the two sides, with no tunnelling, diffusion or count of equivalent paths. Where two fragments meet, a constant is per site, and is to be multiplied by both coverages. The adsorbate's atoms vibrate harmonically on a rigid slab, with imaginary modes and those under 50 cm⁻¹ raised to that, which understates the entropy of what is loosely bound.", "°C": [200, 300, 400], "forward": {"rev-vdW-DF2_zero_point_change_to_the_top_eV": -0.04, "rev-vdW-DF2_prefactor_over_the_top_at_300_°C_per_s": "1.5e+12", "log10_rate_constant_per_s": {"rev-vdW-DF2": [8.5, 9.1, 9.6], "r²SCAN+rVV10": [8.6, 9.2, 9.7], "optB88-vdW": [8.3, 9.0, 9.5], "RPBE": [6.6, 7.5, 8.2], "range": [2.0, 1.7, 1.5], "range_without_RPBE": [0.3, 0.2, 0.2]}}, "backward": {"rev-vdW-DF2_zero_point_change_to_the_top_eV": -0.07, "rev-vdW-DF2_prefactor_over_the_top_at_300_°C_per_s": "2.0e+12", "log10_rate_constant_per_s": {"rev-vdW-DF2": [4.7, 6.1, 7.0], "r²SCAN+rVV10": [4.7, 6.0, 7.0], "optB88-vdW": [4.4, 5.8, 6.8], "RPBE": [2.4, 4.1, 5.3], "range": [2.3, 2.0, 1.7], "range_without_RPBE": [0.3, 0.3, 0.2]}}}, "in_rev-vdW-DF2": {"apart": {"Co(iPr-amd)*": "Co to 4 Co and 6 Si; N to 1 Si", "Co*": "Co to 4 Co and 6 Si", "iPr-amd*": "N to 1 Co; N to 1 Si"}, "along_the_path": {"before": {"eV_against_the_top_on_the_structures_mesh": -0.36, "parting_Co1–N7_Å": 1.99, "bonded": "Co to 4 Co and 6 Si; N to 1 Si"}, "top": {"eV_against_the_top_on_the_structures_mesh": 0.0, "parting_Co1–N7_Å": 2.32, "bonded": "Co to 4 Co and 6 Si; N to 1 Si (×2)"}, "after": {"eV_against_the_top_on_the_structures_mesh": -0.3, "parting_Co1–N7_Å": 3.23, "bonded": "Co to 4 Co and 6 Si; N to 1 Si (×2)"}}, "at_the_top": {"bonds_to_the_slab_Å": {"Co1–Si(s)": [2.35, 2.36, 2.39, 2.43, 2.44, 2.53], "Co1–Co(s)": [2.6, 2.62, 2.67, 2.69], "N7–Si(s)": [2.07], "N18–Si(s)": [1.89]}, "own_bonds_Å": {"C2–C6": 1.5, "Co1–N7": 2.32, "C6–N7": 1.36, "N7–C8": 1.5, "C8–C10": 1.53, "C8–C14": 1.53, "C6–N18": 1.33, "N18–C19": 1.49, "C19–C21": 1.53, "C19–C25": 1.53}, "bader_charge_e": -0.82, "bader_charges_e": {"Co1": -0.08, "C2": 0.02, "C6": 1.0, "N7": -1.23, "C8": 0.3, "C10": 0.02, "C14": 0.01, "N18": -1.37, "C19": 0.32, "C21": 0.02, "C25": 0.02}, "work_function_eV": {"clean": 5.1, "with_it": 3.87}, "d_band_centre_of_the_bonded_atoms_when_clean_eV": -1.31, "largest_move_of_a_slab_atom_Å": 0.25, "wavenumbers_cm-1": "25i 53 68 87 94 136 139 160 166 170 182 191 197 201 211 220 232 261 276 312 327 398 412 415 442 478 572 576 693 753 798 870 892 893 904 932 933 989 1007 1036 1102 1103 1109 1112 1150 1168 1212 1214 1296 1310 1344 1350 1357 1369 1372 1382 1408 1424 1425 1429 1434 1439 1441 1448 1453 1465 1494 2616 2644 2940 2940 2942 2944 2971 3004 3005 3005 3010 3010 3012 3027 3031 3080 3118", "structure_Å": "Co1 0.00 0.00 0.03; C2 -1.16 -1.65 4.12; H3 -1.08 -2.73 4.32; H4 -0.31 -1.15 4.58; H5 -2.07 -1.28 4.59; C6 -1.19 -1.41 2.63; N7 -0.04 -1.36 1.90; C8 1.29 -1.39 2.60; H9 2.01 -1.43 1.75; C10 1.64 -0.09 3.32; H11 1.35 0.78 2.71; H12 1.17 0.01 4.31; H13 2.73 -0.05 3.47; C14 1.61 -2.65 3.40; H15 1.19 -3.55 2.92; H16 2.70 -2.78 3.43; H17 1.25 -2.61 4.44; N18 -2.34 -1.31 1.98; C19 -3.66 -1.52 2.64; H20 -4.37 -1.57 1.77; C21 -4.15 -0.31 3.44; H22 -4.05 0.61 2.85; H23 -5.22 -0.45 3.67; H24 -3.62 -0.17 4.39; C25 -3.84 -2.87 3.34; H26 -4.91 -3.11 3.36; H27 -3.33 -3.67 2.79; H28 -3.49 -2.87 4.38; Co(s) 0.97 1.47 -1.88; Co(s) -1.18 -1.58 -1.69; Si(s) 1.03 -0.85 -1.96; Si(s) -1.22 0.76 -1.93; Co(s) -2.24 1.50 -0.04; Co(s) 2.15 -1.57 -0.13; Si(s) -0.11 2.35 0.04; Si(s) -2.40 -0.78 0.17; Si(s) 2.23 0.76 -0.07; Si(s) 0.01 -2.42 0.13"}}, "notes": ["Whatever has over nine atoms other than H is in a wider cell than the rest. Each energy is taken against its own cell's clean slab."], "run_times": ["a search for a fragment's poses with the learned potential PET-MAD (148 atoms): 1,819 s on 16 vCPUs (AMD EPYC).", "a search for a step's saddles with the learned potential PET-MAD (148 atoms): 2,080 s on 16 vCPUs (AMD EPYC).", "rev-vdW-DF2 search for a saddle and its ends in our DFT code, with the learned potential PET-MAD choosing the steps (148 atoms): 1,055 s on 16 vCPUs (AMD EPYC).", "rev-vdW-DF2 relaxation of a slab in our DFT code (120 atoms): 55 s on 16 vCPUs (AMD EPYC).", "rev-vdW-DF2 single point on a slab in our DFT code, with a search for lower electronic states, 3 runs (120 to 148 atoms): 35 to 716 s each on 16 vCPUs (AMD EPYC, Intel Xeon).", "r²SCAN+rVV10 single point on a slab in our DFT code, with a search for lower electronic states, 2 runs (120 to 148 atoms): 193 to 339 s each on 16 vCPUs (AMD EPYC, Intel Xeon).", "optB88-vdW single point on a slab in our DFT code, with a search for lower electronic states, 2 runs (120 to 148 atoms): 44 to 194 s each on 16 vCPUs (AMD EPYC, Intel Xeon).", "RPBE single point on a slab in our DFT code, with a search for lower electronic states, 2 runs (120 to 148 atoms): 40 to 92 s each on 16 vCPUs (AMD EPYC, Intel Xeon).", "searches for saddles and their ends with a learned potential, and not DFT (148 atoms): 54 s on one shared H100.", "rev-vdW-DF2 force constants of an adsorbate by finite differences in our DFT code, 5 runs (148 atoms): 810 to 1,735 s each on 16 vCPUs (AMD EPYC, Intel Xeon)."]}